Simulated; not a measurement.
{"formula": "C13H17BrCl2N2OPtS", "space_group": "P-1", "property": "Bader charges", "method": {"name": "r²SCAN+rVV10, with Bader's analysis of the density", "program": "our DFT code", "known_error": "In our tests on over 100 crystals, our DFT code's and VASP's mean charges of an element differed by 0.01 e in the median, and by about 0.3 e at most, in perchlorates, where our DFT code's match a calculation with all the electrons."}, "notes": ["Sites are numbered by element in the order of the structure's list, and are given only where an element's atoms differ by 0.05 e or more.", "A Bader charge is not an oxidation state: in a salt it's usually smaller, and in an alloy it also counts how the atoms share the space.", "Our own script averages the atoms' charges, and gives any maximum of the density on a bond between two like atoms of a non-metal or metalloid to those atoms.", "The values leave out spin–orbit coupling.", "The remaining notes are on the crystal's structure and ground state.", "In a crystal of molecules, the gap in r²SCAN+rVV10 was typically 35 to 45% narrower than by G₀W₀ in our tests."], "values": {"mean_charges_e": {"N": -1.32, "H": 0.09, "Pt": 0.46, "C": 0.14, "O": -1.35, "S": 1.41, "Br": -0.09, "Cl": -0.57}, "charges_of_unlike_sites_e": {"H1": 0.1, "H2": 0.13, "H3": 0.09, "H4": 0.11, "H5": 0.07, "H6": 0.13, "H7": 0.08, "H8": 0.15, "H9": 0.07, "H10": 0.08, "H11": 0.11, "H12": 0.1, "H13": 0.07, "H14": 0.07, "H15": 0.1, "H16": 0.06, "H17": 0.06, "C1": -0.21, "C2": 0.01, "C3": -0.14, "C4": 0.38, "C5": 0.35, "C6": 0.0, "C7": -0.04, "C8": 0.4, "C9": -0.24, "C10": 0.98, "C11": -0.01, "C12": -0.02, "C13": 0.34}, "mean_basin_volumes_Å3": {"N": 11.4, "H": 6.2, "Pt": 21.7, "C": 10.2, "O": 17.9, "S": 10.2, "Br": 35.7, "Cl": 31.9}}, "structure": {"cell": {"a": 7.706, "b": 9.982, "c": 11.001, "alpha": 91.66, "beta": 97.91, "gamma": 98.62}, "sites": [["N", "2i", 0.1791, 0.0073, 0.3076], ["N", "2i", 0.2855, 0.0741, 0.4941], ["H", "2i", 0.0716, 0.6876, 0.7626], ["H", "2i", 0.0574, 0.8055, 0.3423], ["H", "2i", 0.062, 0.462, 0.1939], ["H", "2i", 0.089, 0.526, 0.6959], ["H", "2i", 0.1348, 0.1067, 0.1467], ["H", "2i", 0.1455, 0.6059, 0.4683], ["H", "2i", 0.1737, 0.4156, 0.9916], ["H", "2i", 0.1972, 0.8914, 0.5816], ["H", "2i", 0.1853, 0.9421, 0.8529], ["H", "2i", 0.2621, 0.9756, 0.138], ["H", "2i", 0.3058, 0.6142, 0.3616], ["H", "2i", 0.3611, 0.5608, 0.515], ["H", "2i", 0.2723, 0.179, 0.6594], ["H", "2i", 0.4377, 0.2515, 0.5738], ["H", "2i", 0.4577, 0.3299, 1.004], ["H", "2i", 0.4648, 0.0919, 0.931], ["H", "2i", 0.5341, 0.8978, 0.3443], ["Pt", "2i", 0.3712, 0.29, 0.3154], ["C", "2i", 0.0005, 0.4128, 0.2679], ["C", "2i", 0.0193, 0.0918, 0.8767], ["C", "2i", 0.0201, 0.2259, 0.9166], ["C", "2i", 0.1343, 0.9002, 0.3796], ["C", "2i", 0.1461, 0.0034, 0.173], ["C", "2i", 0.1763, 0.3119, 0.9612], ["C", "2i", 0.1828, 0.0463, 0.8826], ["C", "2i", 0.2005, 0.9427, 0.4971], ["C", "2i", 0.2553, 0.5625, 0.4383], ["C", "2i", 0.272, 0.1149, 0.3777], ["C", "2i", 0.3369, 0.2634, 0.9664], ["C", "2i", 0.3402, 0.1305, 0.9267], ["C", "2i", 0.371, 0.1568, 0.6029], ["O", "2i", 0.0876, 0.326, 0.4891], ["S", "2i", 0.1715, 0.3916, 0.389], ["Br", "2i", 0.1976, 0.7027, 0.0912], ["Cl", "2i", 0.4226, 0.8257, 0.7627], ["Cl", "2i", 0.5038, 0.4915, 0.2343]], "relaxed_in": "r²SCAN+rVV10", "starting_structure": "a measured one from the Crystallography Open Database"}, "ground_state": {"method": "r²SCAN+rVV10", "program": "our DFT code", "energy_above_hull_meV_per_atom": 239, "magnetic_order": "none"}, "notes_on_the_results": {"notes": ["The remaining notes are on the crystal's structure and ground state.", "Its volume ends 5% smaller than in the measured structure from which it began. The calculation leaves out thermal and zero-point expansion."]}, "run_times": {"this_property": ["Our DFT code, r²SCAN+rVV10 single point with Bader charges (76 atoms, 60 k-points): 2.3 min on 16 vCPUs (Intel Xeon)."]}}